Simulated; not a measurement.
{"material": "amorphous SiO₂/largely crystalline HfO₂ with an oxide layer of 75% Ho and 25% Ge", "family": "dipole layers between amorphous silica and largely crystalline hafnia", "design": {"dopant": "Ho", "codopant": "Ge", "share": 25}, "added_cations_1e14_per_cm2": {"Ge": 1.81, "Ho": 5.44}, "method": "Learned potentials made this structure. NEP89 quenched the two films, and PET-MAD relaxed them, and then, with every mass set to 25 u, melted the middle of the stack at 5000 K, held it at 3200 K for 4.5 ps, cooled it to 1400 K in 9 ps and then to 100 K, and relaxed it. r²SCAN in our DFT code at 500 eV (PAW, Γ point, dipole correction) then relaxed it for up to 12 steps, towards 0.12 eV/Å. Atoms tagged 0 stayed where the potentials put them, and those tagged 2 moved as one body. The undoped stacks' and crystalline oxides' values were calculated beforehand in our DFT code, with the same PAW files. A threshold shift is the vacuum step of a blank, which is the same stack with a layer of HfO₂, less this stack's. The learned potential is poor for open 4f shells, so it melted Y in place of Ho, and only the DFT relaxation tells the two apart. There Ho is trivalent, with its 4f electrons held in the core, so their levels are left out of the gap.", "check_against_measurements": "This method missed its check: for six elements, differences between mean shifts were 0.32 V off, where 0.25 was allowed and predicting no change gives 0.44. That supports a large change's direction, and not its size. The other quantities are unchecked. No measured shift was compared for Ge. No measured shift was compared for Ho.", "limits": "There is no silicon channel, gate metal or fixed charge, and the layer was put at the interface by hand. The potentials have no explicit long-range electrostatics. PET-MAD's energies favour large dipoles more than r²SCAN's do, so it probably exaggerates differences between layers. The slab's free faces can set its gap. The melt's height is fixed by an assumed volume for each oxide, which the added thickness mostly repeats.", "note": "This is one small glass. Its step scatters from glass to glass by 0.6 to 1.2 V, depending on the layer, so only the mean of many is a prediction. A state's shares are as our DFT code divides it among the atoms, and another division would give other shares.", "caution": "Some of these results are doubtful; see the notes after them.", "zero_of_the_shifts": "The blank only adds HfO₂ to HfO₂, which should shift nothing, yet its vacuum step lies 0.26 ± 0.05 V from that of the stack with no layer, for an unknown cause. So the zero of these shifts is unsure by about that much, and those from the blank were mostly more negative than the measured ones.", "threshold_shift_of_all_cells_V": {"mean": -0.332, "standard_error": 0.077, "cells": 127, "mean_from_the_stack_with_no_layer": -0.067}, "r2SCAN": {"vacuum_step_hafnia_less_silica_eV": -2.302, "slab_gap_eV": 2.476, "highest_filled_state_shares": {"Si": 0.03, "O": 0.6, "Hf": 0.0, "Ge": 0.36, "Ho": 0.0}, "lowest_empty_state_shares": {"Si": 0.0, "O": 0.85, "Hf": 0.06, "Ge": 0.0, "Ho": 0.09}, "threshold_shift_V": 1.45, "largest_force_left_eV_per_angstrom": 1.301, "dopants": {"Ge": {"effective_coordination_number": 3.97, "oxygen_bond_angstrom": 1.842, "share_of_its_oxygens_on_Si": 0.25, "share_of_its_oxygens_on_Hf": 0.75}, "Ho": {"effective_coordination_number": 5.55, "oxygen_bond_angstrom": 2.271, "share_of_its_oxygens_on_Si": 0.46, "share_of_its_oxygens_on_Hf": 0.68}}, "Si_O_Si_bridges": 40, "oxygens_on_one_Si": 16, "O_O_bonds": 1}, "structure_from_the_learned_potentials": {"cell_angstrom": [10.5, 10.5, 29.0], "elements": "Si O Si O O O O O O Si O O O O Si Si O Si O Si O O O O Si O Si Si O O Si O O Si Si Si O O O Si O Si O O O Si Si Si Si O O O O O O O O O O O Si Si O O Si O O Si O O O O O O O Hf Hf O O Hf O O O Hf O O Hf O Hf O O Hf O Hf O O Hf Hf O O Hf O O Hf O O O O Hf Hf Hf O O O O O Hf O Hf O O O O O O O O Hf Hf O O O Hf Hf Hf O O O O O O Hf Hf O Ge O O O O Ge O O Ho O O O Ho Ho O O O Ho Ho Ho O", "tags": "000101000011010100011110011110011111011001010010000110010001110111100011112121111121212121212111112212112121222211122122222112111221221212221222111111111111111111111", "positions_angstrom": [[9.522, 5.212, 6.307], [1.116, 10.161, 7.518], [8.882, 2.516, 6.301], [1.714, 5.888, 16.404], [2.77, 6.05, 5.475], [7.091, 0.794, 12.698], [8.828, 3.955, 5.524], [6.67, 3.954, 8.873], [2.35, 8.626, 5.593], [1.227, 9.735, 5.928], [9.062, 8.309, 12.453], [6.464, 7.762, 12.169], [7.623, 1.512, 6.034], [4.273, 8.364, 9.865], [9.323, 7.994, 6.247], [3.339, 4.407, 9.081], [2.025, 3.406, 5.213], [4.542, 7.228, 8.758], [2.175, 1.933, 7.263], [3.035, 0.763, 12.61], [8.538, 1.29, 10.318], [0.936, 1.759, 9.549], [5.18, 9.949, 16.613], [5.944, 7.46, 7.939], [6.15, 8.318, 6.559], [5.244, 0.129, 10.544], [10.13, 7.234, 13.084], [3.835, 9.871, 10.237], [2.51, 0.3, 14.022], [8.635, 5.38, 7.675], [1.447, 2.0, 5.806], [7.632, 9.304, 10.379], [6.169, 2.438, 10.901], [7.83, 8.093, 11.398], [9.002, 5.524, 11.187], [1.369, 2.762, 10.803], [1.71, 0.561, 5.085], [4.254, 3.098, 9.291], [7.996, 0.428, 16.022], [3.375, 7.465, 6.043], [9.518, 6.581, 5.465], [5.84, 1.05, 11.735], [7.717, 8.217, 6.139], [4.22, 5.762, 9.4], [3.365, 7.484, 7.669], [2.111, 4.739, 6.189], [3.316, 6.092, 16.702], [8.258, 4.146, 8.65], [6.875, 0.624, 7.2], [3.033, 4.495, 7.484], [9.944, 7.774, 7.753], [3.129, 6.233, 18.35], [0.133, 3.032, 11.748], [5.924, 9.937, 6.652], [8.842, 2.826, 7.898], [10.096, 9.736, 9.683], [4.935, 7.755, 5.588], [0.576, 4.932, 6.687], [10.242, 9.147, 5.559], [4.108, 7.485, 13.335], [8.608, 10.38, 9.616], [5.79, 2.677, 9.313], [5.98, 1.523, 8.192], [2.98, 0.154, 9.1], [5.668, 7.489, 13.566], [9.061, 4.361, 10.04], [2.996, 9.931, 11.624], [1.67, 0.915, 8.416], [10.326, 1.927, 5.929], [8.086, 10.448, 8.045], [2.067, 4.093, 10.055], [6.308, 6.213, 14.386], [8.381, 3.634, 19.966], [3.741, 1.296, 18.016], [1.421, 4.634, 23.91], [3.11, 7.59, 19.809], [8.426, 6.079, 22.38], [10.172, 9.119, 18.043], [1.414, 8.756, 19.867], [10.144, 7.817, 19.72], [9.401, 6.455, 14.338], [1.416, 1.066, 20.036], [6.669, 2.244, 21.904], [10.041, 2.378, 19.694], [1.414, 2.191, 23.848], [8.415, 6.294, 20.218], [3.17, 3.487, 23.487], [1.388, 6.257, 20.226], [6.671, 3.494, 23.491], [2.72, 3.55, 18.011], [4.924, 9.885, 23.907], [3.031, 2.429, 19.728], [10.168, 7.486, 21.889], [4.819, 3.261, 17.361], [8.42, 1.122, 20.335], [4.104, 7.412, 16.19], [8.337, 10.051, 17.906], [6.097, 8.063, 16.587], [6.674, 10.213, 22.094], [8.427, 9.891, 23.905], [6.723, 2.371, 19.804], [3.174, 4.958, 22.095], [3.695, 9.268, 18.858], [6.787, 7.548, 19.795], [10.17, 10.213, 22.083], [1.32, 3.592, 20.067], [3.169, 2.236, 21.899], [10.092, 3.861, 18.15], [4.924, 0.828, 22.385], [10.174, 8.74, 23.473], [1.422, 0.825, 22.372], [10.163, 2.24, 21.893], [4.972, 0.842, 20.254], [6.065, 8.723, 14.596], [6.841, 3.629, 18.031], [8.422, 2.198, 23.856], [4.924, 6.076, 22.383], [4.878, 3.338, 19.535], [3.175, 8.739, 23.477], [6.684, 7.492, 21.898], [3.178, 7.485, 21.894], [3.176, 10.209, 22.086], [4.918, 4.637, 23.915], [8.374, 4.892, 16.362], [4.315, 4.864, 16.373], [1.423, 7.443, 23.842], [4.946, 6.765, 20.329], [1.304, 4.954, 18.526], [7.942, 5.079, 14.449], [8.434, 7.448, 23.855], [6.673, 4.964, 22.101], [0.844, 7.902, 13.859], [8.422, 0.832, 22.378], [1.423, 6.071, 22.376], [8.339, 5.083, 18.423], [4.917, 2.194, 23.86], [6.626, 1.007, 18.308], [4.929, 7.444, 23.853], [8.423, 4.642, 23.912], [10.173, 4.958, 22.091], [9.597, 1.268, 18.01], [6.679, 8.741, 23.483], [10.169, 3.488, 23.483], [1.425, 9.885, 23.898], [0.491, 8.289, 9.125], [6.26, 9.037, 18.522], [5.817, 2.355, 15.92], [8.222, 6.771, 10.507], [10.361, 6.144, 11.859], [5.014, 10.493, 18.423], [8.107, 8.392, 16.634], [6.775, 6.499, 18.081], [8.143, 2.523, 16.492], [2.492, 2.003, 11.722], [1.634, 8.886, 16.397], [4.644, 1.147, 12.862], [8.581, 2.527, 12.082], [10.412, 7.579, 16.239], [8.206, 3.071, 14.329], [8.151, 4.796, 12.35], [10.121, 6.432, 18.204], [2.758, 8.681, 14.546], [6.181, 0.494, 14.856], [1.673, 10.148, 18.158], [8.407, 8.851, 19.804]]}, "structure_after_r2SCAN": {"cell_angstrom": [10.5, 10.5, 29.0], "elements": "Si O Si O O O O O O Si O O O O Si Si O Si O Si O O O O Si O Si Si O O Si O O Si Si Si O O O Si O Si O O O Si Si Si Si O O O O O O O O O O O Si Si O O Si O O Si O O O O O O O Hf Hf O O Hf O O O Hf O O Hf O Hf O O Hf O Hf O O Hf Hf O O Hf O O Hf O O O O Hf Hf Hf O O O O O Hf O Hf O O O O O O O O Hf Hf O O O Hf Hf Hf O O O O O O Hf Hf O Ge O O O O Ge O O Ho O O O Ho Ho O O O Ho Ho Ho O", "tags": "000101000011010100011110011110011111011001010010000110010001110111100011112121111121212121212111112212112121222211122122222112111221221212221222111111111111111111111", "positions_angstrom": [[9.522, 5.212, 6.307], [1.116, 10.161, 7.518], [8.882, 2.516, 6.301], [1.271, 5.943, 16.195], [2.77, 6.05, 5.475], [6.918, 0.707, 12.78], [8.828, 3.955, 5.524], [6.67, 3.954, 8.873], [2.35, 8.626, 5.593], [1.227, 9.735, 5.928], [8.654, 8.32, 12.508], [6.059, 7.952, 12.095], [7.623, 1.512, 6.034], [4.244, 8.361, 9.869], [9.323, 7.994, 6.247], [3.317, 4.404, 9.082], [2.025, 3.406, 5.213], [4.542, 7.228, 8.758], [2.175, 1.933, 7.263], [3.015, 0.802, 12.575], [8.514, 1.16, 10.408], [0.874, 1.737, 9.535], [4.597, 10.004, 16.555], [5.944, 7.46, 7.939], [6.15, 8.318, 6.559], [5.203, 0.142, 10.516], [9.776, 7.293, 13.087], [3.806, 9.857, 10.237], [2.903, 0.28, 14.125], [8.635, 5.38, 7.675], [1.447, 2.0, 5.806], [7.502, 9.237, 10.274], [6.262, 2.428, 10.854], [7.494, 8.087, 11.371], [8.807, 5.505, 11.184], [1.238, 2.776, 10.771], [1.71, 0.561, 5.085], [4.244, 3.1, 9.34], [7.368, 0.041, 16.021], [3.375, 7.465, 6.043], [9.518, 6.581, 5.465], [5.835, 1.071, 11.66], [7.717, 8.217, 6.139], [4.202, 5.761, 9.413], [3.365, 7.484, 7.669], [2.111, 4.739, 6.189], [2.852, 6.069, 16.572], [8.258, 4.146, 8.65], [6.875, 0.624, 7.2], [3.033, 4.495, 7.484], [9.944, 7.774, 7.753], [2.622, 6.225, 18.201], [0.001, 3.119, 11.709], [5.924, 9.937, 6.652], [8.842, 2.826, 7.898], [10.034, 9.614, 9.745], [4.935, 7.755, 5.588], [0.576, 4.932, 6.687], [10.242, 9.147, 5.559], [3.708, 7.293, 13.246], [8.571, 10.293, 9.61], [5.782, 2.689, 9.282], [5.98, 1.523, 8.192], [2.948, 0.163, 9.142], [5.276, 7.447, 13.427], [9.049, 4.409, 10.026], [3.002, 9.934, 11.667], [1.67, 0.915, 8.416], [10.326, 1.927, 5.929], [8.086, 10.448, 8.045], [2.03, 4.06, 10.05], [6.053, 6.184, 14.129], [7.87, 3.605, 19.84], [3.192, 1.308, 17.906], [0.902, 4.582, 23.757], [2.624, 7.575, 19.682], [7.907, 6.028, 22.227], [9.645, 9.175, 17.971], [0.931, 8.743, 19.728], [9.692, 7.788, 19.593], [9.081, 6.464, 14.349], [0.866, 1.078, 19.85], [6.15, 2.192, 21.751], [9.564, 2.418, 19.571], [0.895, 2.139, 23.694], [7.88, 6.264, 20.033], [2.65, 3.435, 23.333], [0.872, 6.257, 20.066], [6.152, 3.442, 23.337], [2.214, 3.567, 17.88], [4.405, 9.833, 23.754], [2.489, 2.436, 19.611], [9.648, 7.434, 21.736], [4.298, 3.231, 17.241], [7.899, 1.006, 20.085], [3.658, 7.397, 16.096], [7.864, 10.241, 18.275], [5.506, 8.204, 16.528], [6.155, 10.162, 21.94], [7.908, 9.84, 23.751], [6.174, 2.438, 19.684], [2.655, 4.906, 21.942], [3.21, 9.248, 18.747], [6.293, 7.555, 19.67], [9.651, 10.161, 21.93], [0.816, 3.615, 19.959], [2.65, 2.185, 21.746], [9.608, 3.896, 18.072], [4.405, 0.776, 22.231], [9.655, 8.688, 23.32], [0.902, 0.773, 22.219], [9.643, 2.188, 21.74], [4.467, 0.843, 20.098], [5.489, 8.706, 14.528], [6.287, 3.71, 17.912], [7.903, 2.146, 23.703], [4.405, 6.024, 22.23], [4.338, 3.35, 19.407], [2.656, 8.687, 23.324], [6.165, 7.44, 21.745], [2.658, 7.433, 21.741], [2.657, 10.158, 21.933], [4.399, 4.585, 23.762], [7.89, 4.743, 16.254], [3.846, 4.844, 16.242], [0.904, 7.392, 23.689], [4.471, 6.736, 20.115], [0.813, 4.958, 18.412], [7.644, 5.022, 14.319], [7.914, 7.396, 23.702], [6.154, 4.912, 21.948], [0.474, 8.028, 13.844], [7.902, 0.78, 22.225], [0.904, 6.019, 22.223], [7.878, 5.062, 18.27], [4.398, 2.142, 23.707], [6.078, 1.139, 18.141], [4.41, 7.392, 23.7], [7.904, 4.59, 23.758], [9.653, 4.906, 21.937], [9.031, 1.377, 17.842], [6.16, 8.69, 23.33], [9.65, 3.436, 23.329], [0.906, 9.833, 23.744], [0.513, 8.255, 9.103], [5.786, 9.164, 18.527], [5.364, 2.307, 15.791], [7.823, 6.666, 10.633], [10.099, 6.243, 11.87], [4.482, 10.542, 18.361], [7.518, 9.036, 16.402], [6.473, 6.755, 17.783], [7.552, 2.47, 16.363], [2.232, 1.968, 11.808], [1.296, 8.918, 16.304], [4.564, 1.408, 12.668], [8.519, 2.407, 12.107], [10.168, 7.615, 16.122], [7.907, 2.972, 14.299], [8.052, 4.648, 12.33], [9.657, 6.458, 18.013], [2.48, 8.616, 14.451], [5.412, 0.487, 14.654], [1.21, 10.132, 18.073], [7.942, 8.823, 19.801]]}, "notes_on_the_results": {"known_limit": "Where our DFT code holds a lanthanide's 4f shell in the core, it uses pslibrary's PAW files with an added f projector. That projector was set by agreement with VASP, so a repeat in VASP isn't wholly independent. "}, "run_times": ["melt and quench of 2 cells with the learned potential PET-MAD, 64 runs (165 atoms): 2,125 to 6,753 s each on 4 vCPUs (AMD EPYC, Intel Xeon).", "r²SCAN relaxation in our DFT code, 128 runs (165 atoms): 125 to 867 s each on 16 vCPUs (AMD EPYC, Intel Xeon).", "HSE06 single point in our DFT code, 4 runs (165 atoms): 452 to 1,089 s each on 16 vCPUs (AMD EPYC, Intel Xeon)."]}